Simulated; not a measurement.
{"formula": "LiNbSiO5", "space_group": "C2/c", "property": "spin–orbit splittings at the band edges", "method": {"name": "r²SCAN with spin–orbit coupling", "program": "dft", "known_error": "In our tests on 11 semiconductors with no atom heavier than tellurium, r²SCAN's split-off energies were typically 5% under the measured ones (in Carrier and Wei, arXiv:cond-mat/0403409), while its gaps are usually too narrow, and its spin splittings have had only one test against measurement (Sakano et al., arXiv:1205.3005)."}, "notes": ["The bands, and so the gap, were made self-consistent with spin–orbit coupling, with no atom moved.", "The crystal has an inversion, which with time reversal keeps every level twofold, so no band's spins are split.", "Coordinates of k are in the reciprocal axes of the conventional cell.", "The remaining notes are on the crystal's structure and ground state.", "In a wide-gap oxide of Ti, V, Nb, Ta, Mo or W, the gap in r²SCAN is typically 0 to 15% below the measured edge of absorption, by our tests."], "values": {"r²SCAN_gap_without_the_coupling_eV": 3.52, "r²SCAN_gap_with_the_coupling_eV": 3.52, "valence_top_at": "zone-boundary point k = (0.5, 0.5, 0)", "conduction_bottom_at": "zone-boundary point k = (0.5, 0.5, 0)", "valence_spin_splitting_meV": 0, "valence_spin_splitting_coefficient_α_eV_Å": 0, "conduction_spin_splitting_meV": 0, "conduction_spin_splitting_coefficient_α_eV_Å": 0}, "structure": {"cell": {"a": 7.436, "b": 7.953, "c": 7.422, "beta": 119.15}, "sites": [["Li", "4e", 0, 0.3163, 0.25], ["Nb", "4a", 0, 0, 0], ["Si", "4e", 0, 0.6419, 0.25], ["O", "4e", 0, 0.0753, 0.25], ["O", "8f", 0.0129, 0.2393, 0.5782], ["O", "8f", 0.1932, 0.4881, 0.8537]], "relaxed_in": "r²SCAN", "starting_structure": "a calculated one from the Alexandria database"}, "ground_state": {"method": "r²SCAN", "program": "dft", "energy_above_hull_meV_per_atom": 11, "magnetic_order": "none"}, "notes_on_the_results": {"notes": ["Without the coupling, neither edge is a threefold level that lies clear of the other bands, so no split-off energy is given."]}, "run_times": {"this_property": ["r²SCAN+SOC single point with band energies (16 atoms, 45 k-points, with a search for the band edges over many further k-points): 15 s on 16 vCPUs (Intel Xeon)."]}}